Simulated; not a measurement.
{"formula": "LiTlNpBr5", "space_group": "C2/c", "property": "refractive index and optical absorption", "method": {"name": "r²SCAN+rVV10 by independent particles, moved to HSE06's gap, without excitons, local fields, phonons or spin–orbit coupling", "program": "dft", "known_error": "We have no test on magnets, and in our tests on 54 other crystals with direct gaps over 1.2 eV, it missed the refractive index measured below the gap by 3% on average."}, "notes": ["In a magnet one shift for all transitions is crude, and those within an ion's own shell, which colour many such crystals, are missing. With Tl and Np, spin–orbit coupling could lower the edge by anything from almost nothing to about 1.2 eV, and no value from this spectrum is corrected for that. If p, d or f levels of Tl and Np form a band edge, spin–orbit coupling mixes them, which can brighten a weak or forbidden transition, though not one that parity forbids, and can shrink the spread between polarisations. r²SCAN+rVV10 misplaces the f levels of Np, so the transitions from or to them are unreliable.", "Spin–orbit coupling, which is left out, splits a partly filled f shell, and may change the gap and this spectrum markedly.", "The onsets share the error of HSE06's gap. We have no test on such magnets, and in our tests on four magnetic dioxides of actinides HSE06 missed the measured gap by 0.3 eV on average.", "The remaining notes are on the crystal's structure and ground state.", "A partly filled 5f shell has several states in r²SCAN, and a calculation can end in one that is up to 0.1 eV per atom above the lowest, with another gap and another ranking of the magnetic orders.", "The ground state's moments on neptunium are the spins alone, without the orbital moments that spin–orbit coupling brings. The real moments on neptunium, and their order, may be quite different, or they may vanish.", "r²SCAN puts the filled 5f levels of neptunium too high and the empty ones too low, so the real gap may be much wider than r²SCAN's, as it was by 1.5 to 2 eV in our tests of three dioxides.", "With spin–orbit coupling a gap in r²SCAN+rVV10 is usually too narrow, so it needn't be nearer the real one than the gap without.", "r²SCAN+rVV10 can choose the wrong magnetic order, or give one to a crystal that really has none."], "caution": "Some of these results are doubtful; see the notes after them.", "structure": {"cell": {"a": 9.064, "b": 12.554, "c": 10.195, "beta": 110.71}, "sites": [["Li", "4e", 0, 0.315, 0.25], ["Tl", "4e", 0, 0.6284, 0.25], ["Np", "4a", 0, 0, 0], ["Br", "4e", 0, 0.8935, 0.25], ["Br", "8f", 0.1318, 0.2002, 0.125], ["Br", "8f", 0.1807, 0.4279, 0.4546]], "relaxed_in": "r²SCAN+rVV10", "starting_structure": "a calculated one from the Alexandria database"}, "values": {"refractive_index_at_long_wavelengths": 1.83, "electronic_permittivity": 3.36, "refractive_index_at_589_nm": 1.87, "refractive_index_at_589_nm_by_polarisation": {"along c": 1.83, "along b": 1.89, "perpendicular to the bc plane": 1.89}, "birefringence_at_long_wavelengths": 0.057, "birefringence_at_589_nm": 0.06, "abbe_number": 30, "onset_of_direct_absorption_at_1_per_μm_eV": 3.77, "onset_above_band_gap_eV": 0.23, "onset_of_direct_absorption_at_10_per_μm_eV": 4.94, "direct_absorption_at_589_nm_per_μm": 0, "efficiency_of_an_ideal_solar_cell_0.5_μm_thick_by_direct_absorption_percent": 0.4}, "ground_state": {"method": "r²SCAN+rVV10", "program": "dft", "energy_above_hull_meV_per_atom": 81, "magnetic_order": "ferromagnetic", "kind_of_order_is_decided_in_this_method": false}, "notes_on_the_results": {"notes": ["Every transition is moved up by 1.78 eV, which makes the least direct gap 3.57 eV, as in HSE06. The band gap in HSE06 is 3.53 eV, and without phonons nothing is absorbed between the two.", "The transition across r²SCAN+rVV10's least direct gap, at Γ, is forbidden or nearly so: its Kane energy 2|p|²/m is under 0.01 eV. No transition at that point up to 3.0 eV higher has a mean Kane energy of 1 eV.", "Some polarisation reaches 1 per μm at 3.73 eV, but from 4.14 to 4.34 eV none does, and only at 4.52 eV do they all. The first polarisation lies at 34° from c and the last along b, 90° apart. In between, the strongest absorption falls back to 0.23 per μm, at 4.32 eV.", "Up to 11 eV, the mean ε₂, smoothed by 0.1 eV, has peaks of 1.2 at 5.1 eV, 6.3 at 7.7 eV and 4.1 at 10.4 eV.", "A weaker band lies below the main absorption, and the onset at 1 per μm may be either's.", "The remaining notes are on the crystal's structure and ground state.", "The magnetic order is undecided, since the lowest states are too close to rank with confidence.", "The magnetic order is in doubt, since the runs that ranked the orders may have filled the orbitals differently."]}, "run_times": {"this_property": ["HSE06 single point with band energies (16 atoms, 18 k-points, bands at 5 k-points, spin-polarised): 16 min on 16 vCPUs (Intel Xeon).", "HSE06 single point with band energies (16 atoms, 18 k-points, bands at 5 k-points, spin-polarised): 3.3 min on 32 vCPUs (AMD EPYC).", "PBEsol+U single point, 2 runs (16 atoms, 9 k-points, spin-polarised): 8 s to 5.1 min each on 4 vCPUs.", "PBEsol+U search for the lowest filling of the orbitals (16 atoms, 9 k-points, spin-polarised, light settings): 3.2 min on 4 vCPUs (Intel Xeon).", "r²SCAN+rVV10 single point with independent-particle optics, 2 runs (16 atoms, 84 k-points, spin-polarised): 13 min (1 k-point for the optics, 56 empty bands) and 29 min (117 empty bands, k·p interpolation between the k-points) on 16 vCPUs (Intel Xeon).", "Together these used 18 vCPU-hours."]}}